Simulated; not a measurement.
{"material": "HfO2 with Al on 3.12% of the cation sites, Sc on 3.12% of the cation sites and compensating vacancies on 1.56% of the O sites, stress-free", "wanted": "its permittivity, stiffness and piezoelectric constants", "series": ["HfO2 with 1 X on cation sites, 1 Sc on cation sites and 1 anion vacancy, in a cell of 32 formula units, stress-free: the element X changes", "HfO2 with 1 Al on cation sites, 1 X on cation sites and 1 anion vacancy, in a cell of 32 formula units, stress-free: the element X changes", "Fluorite oxides with 1 Al on cation sites, 1 Sc on cation sites and 1 anion vacancy, in a cell of 32 formula units, stress-free: the host changes", "HfO2 with n Al on cation sites, n Sc on cation sites and n anion vacancies, in a cell of 32 formula units, stress-free: the number n changes"], "method": "Plane-wave PAW DFT in our DFT code, at 0 K, in a neutral periodic cell of 32 formula units, Hf30AlScO63, with a smooth cutoff centred at 570 eV (510 in HSE06). Structures were searched with the learned potential PET-MAD, and relaxed on the forces of r²SCAN+rVV10. The cations are in one fixed quasi-random arrangement. Vacancies and guest anions are on the lowest sites that a search of each stress-free phase found. The search for the tetragonal phase leans against forms in which Hf and Zr lose their eighth bond, so such a form can lie lower. The cell's edges are relaxed and its angles held, but for the monoclinic one. Values in r²SCAN, PBEsol, LDA and HSE06 are each relaxed again in that functional, on its own lattice. Gaps are between the last filled and the first empty level on four k-points that include Γ, after a search for lower electronic states. Optical permittivities and Born charges are by perturbation theory, on k-points that our DFT code refines. The ions' harmonic response, the stiffness and the Berry phases are by finite differences on the k-point (¼, ¼, ¼), and in HSE06 on those four points.", "definitions": "Permittivities are relative and at fixed strain, stiffnesses are at fixed field, and piezoelectric constants are the proper ones. All are those of one domain, with no part from moving walls, hopping defects or a change of phase. Axes 1, 2 and 3 are x, y and z, which lie along or near each cell's a, b and c. In the polar phase a is the long axis, and c points along the polarisation as counted from the fluorite structure. The tetragonal phase has a cell like the fluorite's, and its fourfold axis is that of its largest shift, which is usually a. d33f is along c, with the plane across it clamped. A mean is a third of the trace. The effective polar frequency is that at which one vibration with all the Born charges' strength would give the ions' part of the permittivity. The shifts are means along axis 3, for a field or a strain along it, and linearity is tested only there. Coordinations are Hoppe's effective ones.", "known_errors": ["Mean errors of r²SCAN+rVV10 against measurements at room temperature, with marks that were set beforehand: monoclinic and polar fluorites' static permittivity, 17% on 4 values (mark 25%); bulk yttria-stabilised zirconia's static permittivity, 21% on 4 values (mark 20%) and 44% on 1 change with doping, which misses; doped tetragonal and cubic films' static permittivity, 41% on 6 values (mark 25%), which misses; yttria-stabilised zirconia's optical permittivity, 9% on 1 value (mark 10%).", "For HfO2 and its alloys alone, the sizes were off by these amounts: static permittivity −31 to +145% (8 values).", "For ZrO2 and its alloys alone, the sizes were off by these amounts: static permittivity −11 to +27% (6 values); optical permittivity +9% (1 value).", "Laboratories differ by up to about half on these permittivities. Stiffnesses, piezoelectric constants, strained films and uncompensated vacancies weren't checked against measurements.", "Against denser k-meshes, in one or two doped cells, the semilocal permittivities, stiffnesses and e33 moved by 0.2% at most, and the shears' e by under 2%, but the one k-point splits tetragonal HfO2's two equal principal values by up to 6%.", "In 16 polar cells VASP, along our DFT code's patterns of shifts, differed on average by 2.9% in the ions' part of ε33, 3.7% in e33 and 0.6% in C33.", "In 3 doped hafnias, the standard deviation between two or three quasi-random arrangements was 0 to 2% in the monoclinic phase's mean static permittivity, 1 to 5% in the polar one's, 18 to 39% in the tetragonal one's and 7 to 43% in e33.", "In 5 doped zirconias, the standard deviation between two or three quasi-random arrangements was 0 to 1% in the monoclinic phase's mean static permittivity, 1 to 10% in the polar one's, 2 to 7% in the tetragonal one's and 3 to 32% in e33."], "doubts": ["Some of these results are doubtful; see the notes after them."], "phases": {"polar orthorhombic (Pca2₁)": {"mean_static_permittivity": {"r²SCAN+rVV10": 20.7, "r²SCAN": 21.4, "PBEsol": 22.0, "LDA": 20.9, "HSE06": 20.7}, "static_permittivity_11_22_33": {"r²SCAN+rVV10": [18.4, 22.3, 21.3], "r²SCAN": [18.8, 23.2, 22.0], "PBEsol": [19.5, 24.2, 22.3], "LDA": [18.7, 22.9, 21.1], "HSE06": [18.1, 22.4, 21.7]}, "mean_optical_permittivity": {"r²SCAN+rVV10": 4.67, "r²SCAN": 4.64, "PBEsol": 5.07, "LDA": 5.09, "HSE06": 4.35}, "e33_C_per_m2": {"r²SCAN+rVV10": -1.49, "r²SCAN": -1.39, "PBEsol": -1.45, "LDA": -1.58, "HSE06": -1.43}, "e31_C_per_m2": {"r²SCAN+rVV10": -1.34, "r²SCAN": -1.58, "PBEsol": -1.31, "LDA": -1.06, "HSE06": -1.65}, "e32_C_per_m2": {"r²SCAN+rVV10": -1.28, "r²SCAN": -1.3, "PBEsol": -1.26, "LDA": -1.23, "HSE06": -1.28}, "e15_C_per_m2": {"r²SCAN+rVV10": -0.15, "r²SCAN": -0.2, "PBEsol": -0.14, "LDA": -0.07, "HSE06": -0.22}, "e24_C_per_m2": {"r²SCAN+rVV10": 0.59, "r²SCAN": 0.59, "PBEsol": 0.63, "LDA": 0.66, "HSE06": 0.52}, "d33_pm_per_V": {"r²SCAN+rVV10": -2.8, "r²SCAN": -2.3, "PBEsol": -2.8, "LDA": -3.3, "HSE06": -2.4}, "d31_pm_per_V": {"r²SCAN+rVV10": -2.2, "r²SCAN": -3.3, "PBEsol": -2.2, "LDA": -1.0, "HSE06": -3.6}, "d32_pm_per_V": {"r²SCAN+rVV10": -1.5, "r²SCAN": -1.4, "PBEsol": -1.6, "LDA": -1.6, "HSE06": -1.3}, "d15_pm_per_V": {"r²SCAN+rVV10": -1.7, "r²SCAN": -2.5, "PBEsol": -1.8, "LDA": -0.8, "HSE06": -2.8}, "d24_pm_per_V": {"r²SCAN+rVV10": 6.2, "r²SCAN": 6.3, "PBEsol": 7.2, "LDA": 7.2, "HSE06": 5.5}, "d33f_pm_per_V": {"r²SCAN+rVV10": -3.96, "r²SCAN": -3.68, "PBEsol": -4.01, "LDA": -4.22, "HSE06": -3.75}, "C11_C22_C33_GPa": {"r²SCAN+rVV10": [379, 399, 380], "r²SCAN": [358, 396, 381], "PBEsol": [361, 380, 363], "LDA": [396, 399, 377], "HSE06": [348, 400, 385]}, "C23_C13_C12_GPa": {"r²SCAN+rVV10": [129, 111, 148], "r²SCAN": [127, 102, 138], "PBEsol": [125, 109, 143], "LDA": [134, 125, 161], "HSE06": [125, 95, 133]}, "C44_C55_C66_GPa": {"r²SCAN+rVV10": [94, 86, 130], "r²SCAN": [92, 79, 124], "PBEsol": [86, 79, 123], "LDA": [91, 87, 133], "HSE06": [94, 76, 122]}, "Hill_bulk_and_shear_moduli_GPa": {"r²SCAN+rVV10": [214, 111], "r²SCAN": [207, 108], "PBEsol": [206, 104], "LDA": [223, 110], "HSE06": [203, 107]}, "gap_eV": {"r²SCAN+rVV10": 4.23, "r²SCAN": 4.31, "PBEsol": 3.76, "LDA": 3.73, "HSE06": 5.42}, "lattice_constants_A": {"r²SCAN+rVV10": [5.227, 5.012, 5.033], "r²SCAN": [5.243, 5.024, 5.05], "PBEsol": [5.224, 5.012, 5.032], "LDA": [5.176, 4.972, 4.987], "HSE06": [5.243, 5.028, 5.053]}, "what_explains_them_in_r²SCAN+rVV10": {"volume_per_cation_site_A3": 32.96, "density_g_per_cm3": 10.129, "by_element": {"Al": {"coordination": 4.7, "bond_A": 1.888, "bader_charge_e": 2.58, "mean_born_charge_e": 3.32, "shift_against_O_pm_per_MV_per_cm": 0.4, "shift_against_O_pm_per_percent_of_strain": -1.66}, "Hf": {"coordination": 6.6, "bond_A": 2.125, "bader_charge_e": 2.73, "mean_born_charge_e": 5.16, "shift_against_O_pm_per_MV_per_cm": 0.68, "shift_against_O_pm_per_percent_of_strain": -1.06}, "Sc": {"coordination": 6.7, "bond_A": 2.149, "bader_charge_e": 2.13, "mean_born_charge_e": 4.0, "shift_against_O_pm_per_MV_per_cm": 0.87, "shift_against_O_pm_per_percent_of_strain": -1.35}, "O": {"coordination": 3.4, "bond_A": 2.117, "bader_charge_e": -1.37, "mean_born_charge_e": -2.57}}, "largest_shear_stress_that_the_held_shape_leaves_GPa": 1.2, "anions'_mean_polar_shift_A": 0.27, "vacancies'_and_guest_anions'_sites": [{"what": "anion vacancy", "bonded_sites": ["Al", "Hf", "Hf", "Hf"], "nearest_dopant_A": 2.1}], "effective_polar_frequency_per_cm": 312, "ions'_part_of_the_permittivity_33": {"linear": 16.7, "between fields of ±1 MV/cm": 16.7}, "with_the_ions_clamped": {"e33_C_per_m2": 0.59, "C33_GPa": 445}, "ions'_part_of_e33_C_per_m2": {"linear": -2.08, "between strains of ±0.5%": -2.09}}}, "tetragonal (P4₂/nmc)": {"mean_static_permittivity": {"r²SCAN+rVV10": 30.5, "r²SCAN": 29.7, "PBEsol": 30.6, "LDA": 31.9, "HSE06": 27.5}, "static_permittivity's_principal_values": {"r²SCAN+rVV10": [19.8, 31.8, 40.0], "r²SCAN": [19.7, 30.7, 38.6], "PBEsol": [20.6, 32.9, 38.4], "LDA": [20.6, 33.3, 41.7], "HSE06": [19.2, 28.4, 34.9]}, "mean_optical_permittivity": {"r²SCAN+rVV10": 4.65, "r²SCAN": 4.62, "PBEsol": 5.04, "LDA": 5.08, "HSE06": 4.34}, "Hill_bulk_and_shear_moduli_GPa": {"r²SCAN+rVV10": [185, 77]}, "gap_eV": {"r²SCAN+rVV10": 4.79, "r²SCAN": 4.86, "PBEsol": 4.27, "LDA": 4.17, "HSE06": 6.05}, "lattice_constants_A": {"r²SCAN+rVV10": [5.165, 5.052, 5.071], "r²SCAN": [5.189, 5.063, 5.087], "PBEsol": [5.162, 5.05, 5.074], "LDA": [5.101, 5.01, 5.026], "HSE06": [5.185, 5.065, 5.089]}, "share_of_Hf_and_Zr_with_eight_bonds_of_those_that_vacancies_allow": {"r²SCAN+rVV10": 0.46, "r²SCAN": 0.42, "PBEsol": 0.46, "LDA": 0.53, "HSE06": 0.38}, "what_explains_them_in_r²SCAN+rVV10": {"volume_per_cation_site_A3": 33.08, "density_g_per_cm3": 10.094, "by_element": {"Al": {"coordination": 4.0, "bond_A": 1.77, "bader_charge_e": 2.57, "mean_born_charge_e": 2.92, "shift_against_O_pm_per_MV_per_cm": 0.48}, "Hf": {"coordination": 6.7, "bond_A": 2.132, "bader_charge_e": 2.73, "mean_born_charge_e": 5.19, "shift_against_O_pm_per_MV_per_cm": 1.25}, "Sc": {"coordination": 5.9, "bond_A": 2.127, "bader_charge_e": 2.13, "mean_born_charge_e": 3.93, "shift_against_O_pm_per_MV_per_cm": 1.29}, "O": {"coordination": 3.3, "bond_A": 2.117, "bader_charge_e": -1.38, "mean_born_charge_e": -2.58}}, "largest_shear_stress_that_the_held_shape_leaves_GPa": 0.5, "anions'_mean_tetragonal_shift_along_a_b_c_A": [0.27, 0.01, 0.06], "vacancies'_and_guest_anions'_sites": [{"what": "anion vacancy", "bonded_sites": ["Al", "Hf", "Hf", "Hf"], "nearest_dopant_A": 2.1}], "effective_polar_frequency_per_cm": 244, "ions'_part_of_the_permittivity_33": {"linear": 29.9, "between fields of ±1 MV/cm": 30.3}}}, "monoclinic (P2₁/c)": {"mean_static_permittivity": {"r²SCAN+rVV10": 17.2, "r²SCAN": 17.6, "PBEsol": 18.5, "LDA": 17.5, "HSE06": 17.0}, "static_permittivity's_principal_values": {"r²SCAN+rVV10": [14.6, 18.1, 19.0], "r²SCAN": [15.1, 18.5, 19.3], "PBEsol": [15.6, 19.3, 20.4], "LDA": [14.7, 18.4, 19.5], "HSE06": [14.8, 17.7, 18.5]}, "mean_optical_permittivity": {"r²SCAN+rVV10": 4.53, "r²SCAN": 4.49, "PBEsol": 4.89, "LDA": 4.92, "HSE06": 4.21}, "Hill_bulk_and_shear_moduli_GPa": {"r²SCAN+rVV10": [197, 102]}, "gap_eV": {"r²SCAN+rVV10": 4.32, "r²SCAN": 4.36, "PBEsol": 3.84, "LDA": 3.79, "HSE06": 5.47}, "lattice_constants_A": {"r²SCAN+rVV10": [5.246, 5.094, 5.167], "r²SCAN": [5.275, 5.116, 5.167], "PBEsol": [5.257, 5.099, 5.16], "LDA": [5.201, 5.05, 5.126], "HSE06": [5.281, 5.127, 5.162]}, "what_explains_them_in_r²SCAN+rVV10": {"angles_deg": [90.0, 90.0, 99.6], "volume_per_cation_site_A3": 34.04, "density_g_per_cm3": 9.81, "by_element": {"Al": {"coordination": 4.9, "bond_A": 1.908, "bader_charge_e": 2.59, "mean_born_charge_e": 3.31, "shift_against_O_pm_per_MV_per_cm": 0.61}, "Hf": {"coordination": 6.7, "bond_A": 2.122, "bader_charge_e": 2.72, "mean_born_charge_e": 5.1, "shift_against_O_pm_per_MV_per_cm": 0.5}, "Sc": {"coordination": 6.5, "bond_A": 2.148, "bader_charge_e": 2.12, "mean_born_charge_e": 3.92, "shift_against_O_pm_per_MV_per_cm": 0.56}, "O": {"coordination": 3.4, "bond_A": 2.116, "bader_charge_e": -1.37, "mean_born_charge_e": -2.54}}, "largest_shear_stress_that_the_held_shape_leaves_GPa": 0.6, "vacancies'_and_guest_anions'_sites": [{"what": "anion vacancy", "bonded_sites": ["Al", "Hf", "Hf"], "nearest_dopant_A": 2.0}], "effective_polar_frequency_per_cm": 345, "ions'_part_of_the_permittivity_33": {"linear": 13.4, "between fields of ±1 MV/cm": 13.4}}}}, "changes": {"from": "HfO2, stress-free", "the polar phase's mean static permittivity": {"r²SCAN+rVV10": -0.2, "r²SCAN": -0.2, "PBEsol": -0.3, "LDA": -0.2, "HSE06": -0.1, "methods_agree_on_the_sign": "too close to tell"}, "the polar phase's e33, in C/m²": {"r²SCAN+rVV10": -0.09, "r²SCAN": -0.12, "PBEsol": -0.11, "LDA": -0.11, "HSE06": -0.13, "methods_agree_on_the_sign": "yes"}, "the polar phase's d33 with its plane clamped, in pm/V": {"r²SCAN+rVV10": -0.54, "r²SCAN": -0.58, "PBEsol": -0.59, "LDA": -0.58, "HSE06": -0.64, "methods_agree_on_the_sign": "yes"}, "the tetragonal phase's mean static permittivity": {"r²SCAN+rVV10": -49.1, "r²SCAN": -92.4, "PBEsol": -54.8, "LDA": -24.3, "HSE06": -53.8, "methods_agree_on_the_sign": "yes"}, "the monoclinic phase's mean static permittivity": {"r²SCAN+rVV10": -0.1, "r²SCAN": 0.0, "PBEsol": 0.3, "LDA": 0.0, "HSE06": 0.0, "methods_agree_on_the_sign": "too close to tell"}}, "r²SCAN+rVV10_structure_of_the_polar_phase": {"cell_A": [[10.453, 0.0, 0.0], [0.0, 10.024, 0.0], [0.0, 0.0, 10.067]], "fractional_positions": {"Al": "0.9814 0.0199 0.9659", "Hf": "0.9829 0.9933 0.5025; 0.0149 0.7641 0.7612; 0.0312 0.7499 0.2591; 0.9817 0.4908 0.0007; 0.9843 0.4923 0.5010; 0.0154 0.2650 0.7495; 0.0168 0.2535 0.2470; 0.7639 0.9895 0.7515; 0.7636 0.0018 0.2482; 0.7281 0.7424 0.9831; 0.7342 0.7568 0.4967; 0.7675 0.4876 0.2544; 0.7371 0.2552 0.9995; 0.7339 0.2613 0.5058; 0.4866 0.9900 0.9991; 0.4843 0.9909 0.5009; 0.5120 0.7566 0.7466; 0.5205 0.7550 0.2501; 0.4818 0.4865 0.0006; 0.4837 0.4908 0.5021; 0.5150 0.2610 0.7508; 0.5169 0.2587 0.2531; 0.2642 0.9939 0.7553; 0.2683 0.9888 0.2522; 0.2326 0.7625 0.0043; 0.2336 0.7618 0.5099; 0.2643 0.4934 0.7524; 0.2670 0.4867 0.2503; 0.2313 0.2534 0.9993; 0.2331 0.2576 0.5008", "Sc": "0.7682 0.4892 0.7460", "O": "0.8712 0.8658 0.8992; 0.8815 0.8527 0.6271; 0.8682 0.8499 0.3518; 0.9275 0.5985 0.8303; 0.8166 0.5886 0.5620; 0.9371 0.5834 0.3190; 0.8190 0.5964 0.0801; 0.8699 0.3525 0.8769; 0.8830 0.3545 0.6243; 0.8680 0.3502 0.3756; 0.8819 0.3528 0.1249; 0.9336 0.0911 0.8086; 0.8128 0.0862 0.5678; 0.9342 0.0874 0.3214; 0.8321 0.0739 0.0662; 0.6136 0.8917 0.8717; 0.6323 0.8945 0.6238; 0.6177 0.8967 0.3723; 0.6552 0.8793 0.1229; 0.6784 0.6586 0.8108; 0.5643 0.6642 0.5637; 0.6829 0.6557 0.3216; 0.5637 0.6557 0.0668; 0.6150 0.3868 0.8815; 0.6294 0.3956 0.6275; 0.6174 0.3935 0.3779; 0.6349 0.3910 0.1270; 0.6833 0.1567 0.8213; 0.5654 0.1604 0.5712; 0.6850 0.1625 0.3235; 0.5782 0.1483 0.0803; 0.3644 0.8551 0.8766; 0.3805 0.8576 0.6275; 0.3678 0.8510 0.3768; 0.3917 0.8565 0.1259; 0.4324 0.5879 0.8206; 0.3181 0.5914 0.5736; 0.4343 0.5859 0.3172; 0.3126 0.5892 0.0716; 0.3641 0.3552 0.8757; 0.3802 0.3553 0.6265; 0.3676 0.3533 0.3765; 0.3837 0.3508 0.1259; 0.4336 0.0910 0.8241; 0.3152 0.0886 0.5703; 0.4357 0.0891 0.3216; 0.3190 0.0874 0.0696; 0.1114 0.9085 0.8889; 0.1306 0.8973 0.6346; 0.1195 0.8938 0.3855; 0.1375 0.8836 0.1395; 0.1820 0.6672 0.8225; 0.0660 0.6613 0.5767; 0.1848 0.6545 0.3308; 0.0631 0.6614 0.0748; 0.1164 0.4011 0.8747; 0.1329 0.3957 0.6246; 0.1170 0.3913 0.3738; 0.1328 0.3900 0.1240; 0.1842 0.1667 0.8144; 0.0646 0.1610 0.5667; 0.1847 0.1587 0.3165; 0.0651 0.1525 0.0577"}}, "notes_on_the_results": {"doubts": ["In every method the tetragonal cell has distorted with the cell's own period, and only 38 to 53% of the Hf and Zr that could have eight bonds keep them. That can halve its permittivity."]}, "run_times": ["one phase's search with PET-MAD, and its r²SCAN+rVV10 relaxations in our DFT code, 6 runs (95 atoms): 2,349 to 6,647 s each on 8 vCPUs (Intel Xeon).", "r²SCAN+rVV10 relaxations and responses to fields and strains, for 3 phases, in our DFT code (95 atoms): 5,909 s on 16 vCPUs (Intel Xeon 6975P-C).", "the phases relaxed again in r²SCAN, in our DFT code, with steps from PET-MAD (95 atoms): 232 s on 8 vCPUs (Intel Xeon).", "r²SCAN relaxations and responses to fields and strains, for 3 phases, in our DFT code (95 atoms): 2,643 s on 16 vCPUs (Intel Xeon 6975P-C).", "the phases relaxed again in PBEsol, in our DFT code, with steps from PET-MAD (95 atoms): 151 s on 8 vCPUs (Intel Xeon).", "PBEsol relaxations and responses to fields and strains, for 3 phases, in our DFT code (95 atoms): 4,918 s on 16 vCPUs (Intel Xeon).", "the phases relaxed again in LDA, in our DFT code, with steps from PET-MAD (95 atoms): 172 s on 8 vCPUs (Intel Xeon).", "LDA relaxations and responses to fields and strains, for 3 phases, in our DFT code (95 atoms): 1,924 s on 16 vCPUs (Intel Xeon 6975P-C).", "HSE06 relaxations and responses to fields and strains, for 3 phases, in our DFT code (95 atoms): 516 s on one H100."]}